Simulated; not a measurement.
{"material": "amorphous SiO₂/largely crystalline HfO₂ with an oxide layer of 50% Bi and 50% Rb", "family": "dipole layers between amorphous silica and largely crystalline hafnia", "design": {"dopant": "Rb", "codopant": "Bi", "share": 50}, "added_cations_1e14_per_cm2": {"Bi": 3.63, "Rb": 3.63}, "method": "Learned potentials made this structure. NEP89 quenched the two films, and PET-MAD relaxed them, and then, with every mass set to 25 u, melted the middle of the stack at 5000 K, held it at 3200 K for 4.5 ps, cooled it to 1400 K in 9 ps and then to 100 K, and relaxed it. r²SCAN at 500 eV (PAW, Γ point, dipole correction) then relaxed it for up to 12 steps, towards 0.12 eV/Å. Atoms tagged 0 stayed where the potentials put them, and those tagged 2 moved as one body. The undoped stacks' and crystalline oxides' values were calculated beforehand in the DFT code, with the same PAW files. A threshold shift is the vacuum step of a blank, which is the same stack with a layer of HfO₂, less this stack's.", "check_against_measurements": "This method missed its check: for six elements, differences between mean shifts were 0.32 V off, where 0.25 was allowed and predicting no change gives 0.44. That supports a large change's direction, and not its size. The other quantities are unchecked. No measured shift was compared for Bi. No measured shift was compared for Rb.", "limits": "There is no silicon channel, gate metal or fixed charge, and the layer was put at the interface by hand. The potentials have no explicit long-range electrostatics. PET-MAD's energies favour large dipoles more than r²SCAN's do, so it probably exaggerates differences between layers. The slab's free faces can set its gap. The melt's height is fixed by an assumed volume for each oxide, which the added thickness mostly repeats.", "note": "This is one small glass. Its step scatters from glass to glass by 0.6 to 1.2 V, depending on the layer, so only the mean of many is a prediction. A state's shares are as the DFT code divides it among the atoms, and another division would give other shares.", "zero_of_the_shifts": "The blank only adds HfO₂ to HfO₂, which should shift nothing, yet its vacuum step lies 0.26 ± 0.05 V from that of the stack with no layer, for an unknown cause. So the zero of these shifts is unsure by about that much, and those from the blank were mostly more negative than the measured ones.", "threshold_shift_of_all_cells_V": {"mean": -1.422, "standard_error": 0.084, "cells": 125, "mean_from_the_stack_with_no_layer": -1.171}, "r2SCAN": {"vacuum_step_hafnia_less_silica_eV": -1.492, "slab_gap_eV": 2.566, "highest_filled_state_shares": {"Si": 0.06, "O": 0.94, "Hf": 0.0, "Rb": 0.01, "Bi": 0.0}, "lowest_empty_state_shares": {"Si": 0.02, "O": 0.43, "Hf": 0.07, "Rb": 0.01, "Bi": 0.47}, "threshold_shift_V": -0.374, "largest_force_left_eV_per_angstrom": 0.812, "dopants": {"Bi": {"effective_coordination_number": 3.42, "oxygen_bond_angstrom": 2.143, "share_of_its_oxygens_on_Si": 0.43, "share_of_its_oxygens_on_Hf": 0.57}, "Rb": {"effective_coordination_number": 7.24, "oxygen_bond_angstrom": 2.991, "share_of_its_oxygens_on_Si": 0.68, "share_of_its_oxygens_on_Hf": 0.32}}, "Si_O_Si_bridges": 44, "oxygens_on_one_Si": 8, "O_O_bonds": 0}, "structure_from_the_learned_potentials": {"cell_angstrom": [10.5, 10.5, 30.0], "elements": "Si O O O O Si O Si O O O O O O O O Si O O O O Si Si O Si Si Si Si O O O O O O O O O Si O O O Si Si O O O Si O Si Si Si Si O O Si O O O O O O O Si Si O O Si Si O Si O O O O O O O Hf O O O O O O Hf Hf Hf Hf Hf Hf Hf O O Hf Hf Hf Hf Hf Hf Hf Hf Hf Hf O O O O O Hf O O O Hf O O Hf O O O O O O O O O O O O O Hf O O Hf O O O O O Hf O O O O O O Rb O O O O Bi Bi Bi Rb O Rb Rb O Bi O", "tags": "0000011001100101111111111000100010000001101111100111010010010100111111102211121211121211122221211111122122122111212211122212221222112222111221121111111111111111", "positions_angstrom": [[9.438, 1.567, 7.596], [3.667, 6.087, 7.756], [10.252, 8.343, 5.976], [7.912, 2.169, 7.749], [0.241, 3.894, 8.877], [2.444, 8.964, 13.128], [5.107, 5.194, 13.229], [0.986, 3.529, 7.504], [6.335, 0.138, 7.511], [6.798, 6.73, 12.164], [5.454, 0.488, 11.904], [3.45, 8.221, 9.279], [4.907, 9.695, 5.619], [1.786, 2.35, 10.527], [9.073, 8.654, 8.475], [2.794, 2.932, 16.086], [0.352, 6.997, 12.034], [7.432, 2.127, 11.577], [0.57, 5.618, 11.089], [5.341, 2.89, 14.52], [2.909, 10.046, 11.938], [6.213, 7.404, 10.842], [8.38, 3.379, 11.996], [2.072, 7.164, 17.079], [10.088, 4.932, 9.95], [6.342, 1.71, 7.866], [2.511, 9.424, 8.689], [1.383, 8.343, 6.179], [0.114, 0.721, 11.703], [2.467, 2.821, 7.626], [5.47, 8.047, 7.559], [5.261, 2.635, 7.05], [7.581, 4.369, 12.983], [9.355, 0.16, 6.816], [1.267, 4.969, 6.83], [10.402, 2.577, 6.74], [9.43, 6.233, 9.216], [3.481, 10.419, 6.031], [10.253, 1.352, 8.99], [1.652, 10.258, 9.721], [5.383, 6.502, 9.755], [2.72, 5.62, 6.509], [4.629, 3.636, 13.307], [8.878, 4.136, 10.67], [5.861, 1.829, 9.485], [5.257, 8.623, 11.216], [1.977, 3.323, 14.705], [7.583, 8.795, 6.23], [6.082, 9.27, 6.695], [5.891, 1.861, 11.122], [4.495, 9.704, 12.131], [9.071, 7.708, 9.738], [2.229, 6.995, 5.745], [1.586, 9.366, 14.406], [9.071, 9.065, 6.887], [2.196, 9.582, 5.46], [9.617, 2.868, 12.877], [1.453, 8.596, 7.785], [3.56, 4.339, 5.843], [7.54, 7.982, 10.18], [3.37, 10.364, 7.671], [10.046, 8.03, 10.993], [4.518, 7.212, 8.568], [3.714, 2.834, 6.53], [9.707, 0.65, 14.222], [1.841, 7.645, 12.361], [0.024, 1.533, 13.118], [6.652, 5.65, 13.349], [3.04, 3.845, 13.576], [0.882, 1.13, 10.231], [4.949, 3.005, 11.807], [3.457, 1.497, 5.6], [0.301, 9.746, 22.513], [3.806, 1.972, 22.721], [0.252, 8.676, 18.776], [8.798, 0.384, 20.12], [5.738, 0.421, 20.639], [7.304, 0.5, 24.102], [7.606, 3.016, 18.676], [7.3, 9.746, 22.515], [3.496, 3.555, 18.523], [8.832, 5.464, 20.11], [3.519, 6.273, 19.728], [5.552, 6.907, 24.533], [7.264, 4.114, 20.284], [3.804, 0.498, 24.1], [6.958, 0.646, 16.899], [7.195, 9.63, 20.291], [2.117, 7.585, 18.974], [2.052, 8.337, 22.997], [9.053, 3.09, 23.017], [9.051, 4.464, 24.486], [2.054, 1.65, 24.537], [9.332, 7.117, 19.109], [5.553, 8.337, 22.997], [0.166, 9.858, 20.412], [2.023, 2.082, 18.271], [4.014, 10.059, 20.4], [9.298, 1.956, 18.974], [3.935, 4.362, 20.275], [5.35, 7.225, 19.073], [7.302, 5.756, 24.112], [3.802, 5.757, 24.111], [5.533, 8.362, 20.843], [9.052, 6.906, 24.532], [5.551, 9.711, 24.464], [6.688, 9.976, 18.348], [2.05, 4.464, 24.486], [5.554, 3.089, 23.018], [3.854, 8.715, 18.858], [5.355, 1.744, 16.982], [5.437, 7.213, 17.094], [0.302, 5.756, 24.11], [0.73, 6.25, 19.73], [3.801, 4.497, 22.532], [0.304, 0.5, 24.1], [7.403, 7.707, 19.05], [9.481, 6.518, 17.177], [0.64, 1.062, 19.509], [0.302, 4.498, 22.531], [5.552, 4.465, 24.486], [7.303, 4.498, 22.531], [2.016, 8.889, 20.791], [0.303, 1.975, 22.722], [9.056, 9.709, 24.465], [2.051, 6.906, 24.531], [3.204, 0.924, 19.293], [3.803, 7.22, 22.716], [0.302, 7.22, 22.714], [9.053, 8.336, 22.998], [9.152, 3.095, 20.856], [0.293, 3.392, 18.623], [2.055, 3.089, 23.017], [9.054, 1.649, 24.539], [7.302, 7.22, 22.714], [7.305, 1.974, 22.723], [2.064, 3.588, 20.837], [6.859, 9.789, 15.497], [0.241, 4.444, 20.387], [5.556, 1.649, 24.54], [2.054, 9.711, 24.466], [5.845, 5.32, 19.524], [9.115, 8.467, 20.86], [3.798, 9.745, 22.512], [7.077, 6.2, 14.776], [8.119, 9.489, 12.751], [0.892, 4.444, 15.141], [1.321, 2.033, 13.956], [10.047, 6.801, 13.381], [8.931, 1.14, 17.122], [0.586, 6.553, 15.618], [7.262, 7.738, 16.289], [4.761, 3.639, 16.565], [3.09, 4.544, 10.433], [5.515, 3.264, 20.943], [3.833, 9.698, 16.248], [8.718, 3.811, 15.646], [4.116, 8.869, 13.533], [0.036, 10.178, 15.908], [1.397, 0.885, 16.801]]}, "structure_after_r2SCAN": {"cell_angstrom": [10.5, 10.5, 30.0], "elements": "Si O O O O Si O Si O O O O O O O O Si O O O O Si Si O Si Si Si Si O O O O O O O O O Si O O O Si Si O O O Si O Si Si Si Si O O Si O O O O O O O Si Si O O Si Si O Si O O O O O O O Hf O O O O O O Hf Hf Hf Hf Hf Hf Hf O O Hf Hf Hf Hf Hf Hf Hf Hf Hf Hf O O O O O Hf O O O Hf O O Hf O O O O O O O O O O O O O Hf O O Hf O O O O O Hf O O O O O O Rb O O O O Bi Bi Bi Rb O Rb Rb O Bi O", "tags": "0000011001100101111111111000100010000001101111100111010010010100111111102211121211121211122221211111122122122111212211122212221222112222111221121111111111111111", "positions_angstrom": [[9.438, 1.567, 7.596], [3.667, 6.087, 7.756], [10.252, 8.343, 5.976], [7.912, 2.169, 7.749], [0.241, 3.894, 8.877], [2.705, 8.808, 12.952], [5.3, 4.922, 13.731], [0.986, 3.529, 7.504], [6.335, 0.138, 7.511], [6.556, 6.369, 12.024], [5.585, 0.476, 11.856], [3.45, 8.221, 9.279], [4.907, 9.695, 5.619], [1.631, 2.326, 10.67], [9.073, 8.654, 8.475], [2.857, 2.338, 15.848], [0.575, 6.968, 11.932], [7.585, 2.058, 11.436], [0.717, 5.597, 10.989], [5.44, 2.387, 14.419], [3.092, 9.96, 11.816], [6.284, 7.297, 10.769], [8.519, 3.257, 11.993], [2.243, 5.859, 16.996], [10.139, 4.947, 9.942], [6.342, 1.71, 7.866], [2.511, 9.424, 8.689], [1.383, 8.343, 6.179], [0.024, 0.465, 11.596], [2.467, 2.821, 7.626], [5.47, 8.047, 7.559], [5.261, 2.635, 7.05], [7.701, 4.184, 13.029], [9.355, 0.16, 6.816], [1.267, 4.969, 6.83], [10.402, 2.577, 6.74], [9.43, 6.233, 9.216], [3.481, 10.419, 6.031], [10.253, 1.352, 8.99], [1.678, 10.279, 9.702], [5.446, 6.456, 9.656], [2.72, 5.62, 6.509], [4.792, 3.405, 13.37], [8.997, 4.152, 10.756], [5.863, 1.83, 9.463], [5.447, 8.627, 11.037], [2.106, 2.858, 14.513], [7.583, 8.795, 6.23], [6.082, 9.27, 6.695], [6.024, 1.842, 11.083], [4.681, 9.656, 11.999], [9.194, 7.718, 9.748], [2.229, 6.995, 5.745], [1.886, 9.138, 14.262], [9.071, 9.065, 6.887], [2.196, 9.582, 5.46], [9.684, 2.606, 12.884], [1.453, 8.596, 7.785], [3.56, 4.339, 5.843], [7.719, 7.862, 10.368], [3.37, 10.364, 7.671], [10.273, 8.025, 10.912], [4.518, 7.212, 8.568], [3.714, 2.834, 6.53], [9.844, 0.36, 14.206], [2.114, 7.518, 12.153], [0.071, 1.238, 13.019], [6.783, 5.483, 13.362], [3.184, 3.583, 13.516], [0.827, 1.074, 10.236], [5.166, 3.037, 11.8], [3.457, 1.497, 5.6], [0.486, 8.269, 22.474], [3.99, 0.495, 22.682], [0.445, 7.277, 18.729], [9.01, -1.06, 20.118], [5.894, -1.018, 20.718], [7.488, -0.978, 24.062], [7.638, 1.393, 18.74], [7.484, 8.268, 22.475], [3.66, 2.222, 18.504], [8.987, 4.026, 19.972], [3.725, 4.874, 19.638], [5.736, 5.429, 24.493], [7.415, 2.681, 20.256], [3.988, -0.979, 24.061], [7.03, -0.178, 17.181], [7.37, 8.249, 20.288], [2.312, 6.186, 18.915], [2.237, 6.86, 22.958], [9.237, 1.613, 22.978], [9.235, 2.987, 24.447], [2.238, 0.172, 24.498], [9.505, 5.733, 19.06], [5.737, 6.859, 22.958], [0.355, 8.402, 20.388], [2.214, 0.779, 18.472], [4.201, 8.594, 20.382], [9.538, 0.548, 19.017], [4.115, 2.994, 20.25], [5.575, 5.847, 18.977], [7.486, 4.279, 24.072], [3.986, 4.28, 24.072], [5.708, 6.914, 20.792], [9.236, 5.428, 24.493], [5.735, 8.234, 24.425], [6.815, 8.812, 18.372], [2.235, 2.987, 24.447], [5.738, 1.611, 22.979], [4.051, 7.304, 18.786], [5.428, 0.832, 16.783], [5.826, 6.069, 17.029], [0.486, 4.278, 24.071], [0.907, 4.865, 19.695], [3.985, 3.019, 22.493], [0.488, -0.978, 24.061], [7.594, 6.431, 19.067], [9.622, 5.25, 17.121], [0.835, -0.338, 19.586], [0.486, 3.02, 22.491], [5.736, 2.987, 24.446], [7.487, 3.021, 22.492], [2.212, 7.43, 20.752], [0.487, 0.498, 22.682], [9.24, 8.232, 24.426], [2.236, 5.428, 24.491], [3.42, -0.501, 19.312], [3.987, 5.743, 22.676], [0.486, 5.742, 22.674], [9.237, 6.858, 22.958], [9.306, 1.696, 20.831], [0.439, 2.028, 18.665], [2.239, 1.611, 22.978], [9.238, 0.171, 24.5], [7.486, 5.742, 22.675], [7.489, 0.497, 22.683], [2.242, 2.142, 20.761], [6.967, 9.055, 15.666], [0.397, 3.087, 20.374], [5.74, 0.172, 24.5], [2.238, 8.234, 24.426], [6.06, 3.915, 19.434], [9.334, 7.009, 20.844], [3.982, 8.268, 22.473], [7.508, 6.359, 14.494], [8.137, 8.917, 13.063], [0.88, 3.846, 14.941], [1.501, 1.619, 13.663], [10.327, 6.807, 13.311], [9.116, -0.013, 17.13], [0.63, 5.799, 15.643], [7.55, 7.146, 16.478], [4.784, 2.76, 16.493], [3.157, 4.353, 10.414], [5.677, 1.863, 20.906], [4.051, 8.57, 16.184], [8.722, 2.886, 15.595], [4.363, 8.73, 13.351], [0.222, 9.516, 15.611], [1.634, -0.072, 16.81]]}, "run_times": ["melt and quench of 2 cells with the learned potential PET-MAD, 64 runs (160 atoms): 1,852 to 6,949 s each on 4 vCPUs (AMD EPYC, Intel Xeon).", "r²SCAN relaxation, 125 runs (160 atoms): 99 to 931 s each on 16 vCPUs (AMD EPYC, Intel Xeon).", "HSE06 single point, 3 runs (160 atoms): 389 to 431 s each on 16 vCPUs (AMD EPYC)."]}